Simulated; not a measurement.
{"film": "amorphous In–Zn oxide (In:Zn = 1:5)", "defect": "a proton", "series": "Protons in whole cells of amorphous In–Ga–Zn oxides, from film to film", "method": "Plane-wave PAW DFT in our DFT code, at the one k-point (¼, ¼, ¼) and at the film's own fixed lattice. r²SCAN found the structures, with the middle of a smooth cutoff at 330 eV in the searches and then at 540 eV. HSE06, DD-PBE0 and HISS are single points at those structures, at 510 eV. DD-PBE0 has 1/ε∞ = 0.253 of exact exchange, by the film's calculated ε∞, and HISS is a double range-separated hybrid. An even number of electrons was relaxed without spin, and then tested for a lower magnetic state in r²SCAN, but not in the hybrids. \"HSE06, relaxed\" has each structure converged again in HSE06. The search alone was at the k-point (½, ½, ½). A site is named by the metals about its O in the perfect film. The proton was relaxed from three starts on every O, and from more on the lower ones, with no anneal of the film. The hydride was relaxed in holes throughout the cell, and again about the lowest. A minimum or a hop wasn't kept if its atoms that move over 0.5 Å are 20 or more, and form a chain across the cell, and so join their own images. A glass can relax for good when it's disturbed. So at low or limiting minima the defect was undone and the film relaxed, and any gain of over 0.05 eV was added back there, and at each minimum that is nearer to that film than to the first. That test can miss a gain, so a low site may still owe some of its depth to one. It can also find a gain that a form hadn't taken, which puts that form too high. H⁻ was also searched at a few single sites of the same cell, at (¼, ¼, ¼) and with its hops. The lowest of those forms count too where, after tests for a chain and for a gain, they lie clearly under the others in r²SCAN or in a hybrid's single point. At −1, H was also searched throughout the cell as a hydroxyl beside two electrons that metals trap, mostly by drawing two metals together as the O between them made way. That search was at (¼, ¼, ¼), and passed over any form whose undoing left the glass itself lower. Each such form has its own correction for images. It had no hops, so how fast it arises is unknown. Hops between those minima were then tried in rounds, the likeliest to carry the flow first, by nudged elastic bands or from guessed saddles, and each saddle was converged and relaxed down both sides. It gets the lesser of their gains, and lies no lower than either. A converged elastic band also joins its own ends, at its top, and a low one that failed to was run longer, with twice the images. A band can step over a narrow saddle or a gain, or pass through a minimum or a hop that spans the cell, and so may join its ends too low. The search paired only minima whose O lie within 3.5 Å in the perfect film, and tried at most two hops between two O. But the film can shift two O together, so a last stage also allowed pairs whose O lie further apart, and any hop that was guessed to be low. It tried those that were likely to lower the way across, in up to six rounds. The long-range barrier is the top of the lowest way that was found from a site to its own periodic image, over the cell's lowest site, without the zero-point energy. The diffusivity D is that of one defect in equilibrium on the whole periodic network, as the mean of three axes. The search aims at the lowest way in any direction, so D is often that of one channel, which repeats from cell to cell. Rates are from harmonic transition-state theory with quantum modes and no thermal expansion, times Skodje and Truhlar's tunnelling factor for a parabolic barrier. A prefactor is one saddle's rate divided by exp(−barrier/kT), so it includes the zero-point energy, which the barrier leaves out. Every method's rate has r²SCAN's prefactor, in which any other mode within 15 cm⁻¹ of zero counts as 15. The modes are the whole cell's, at the search's settings. A site's share of the time includes its vibrations' free energy, and a rate from the lowest site counts only for that site's share. Only the sites and saddles that matter most were converged at 540 eV, and have their own hybrids and modes. The rest keep the search's energies, moved as those moved on average, though a hybrid can reorder them by a few tenths of an eV. A linear fit of ours, of the hybrids' energies to interatomic distances, then picked any further minima of charge +1 that a hybrid might put under the lowest, and up to three of those were converged too. One was passed over if it lay in another relaxed film, or if its own or a neighbour's undoing showed a gain in r²SCAN, or by that fit one of over half its depth in a hybrid. No value is the fit's. It also picked saddles to converge, where their assumed heights made a hybrid's way across seem too low or too high. A step's free energy is never taken as lower than that of either end. Where unconverged minima more than halved D in that way, the weightiest were converged too. A missed hop would make D too low, and a missed deeper site too high. A real film also has rarer and deeper sites than one cell, and other defects that trap, so fewer defects should move more slowly there. A formation energy has the Fermi level at the same method's conduction edge, with the atoms at rest, counts O from ½O₂ and H from ½H₂, and has Kumagai and Oba's correction for a charge's images, as the mean over the cell's converged structures at that charge. The level is the Fermi level at which the lowest forms that were found at the two charges tie, wherever they lie in the cell. It's counted from that edge, so one in the gap is negative. D at the edge is for the Fermi level at the conduction edge, if the proton freely becomes the cell's lowest hydride or, where that was searched, its lowest hydroxyl beside two trapped electrons, which are assumed not to move. It counts H's own three modes in each. A hydride can in fact hop, which may raise it by several decades where the (+1/−1) level is in the gap, while a lower form at −1 would lower it. In, Ga and Zn count as bonded to O within 2.65, 2.35 and 2.5 Å, and to H within 2.45, 2.2 and 2.25. A bond to O is broken or made if it passes that by 0.15 Å on both sides. Each quantity is over those cells that have it. In 2 of the cells a low site came from another search, and is taken to be in equilibrium with the rest, though no hop joins it to the network.", "film's_making": "The film is modelled by 6 cubic, periodic and stoichiometric cells of 150 atoms, with no surface and no hydrogen of their own. A learned potential cooled each from a melt, at 30 K/ps from 1,900 to 700 K, at no pressure. Most compositions were cooled more slowly, but those like this one then tend to crystallise. 2 more of this film's cells were dropped for beginning to crystallise. r²SCAN relaxed the cells to zero pressure, though a cube keeps a shear stress of about 1 GPa, and aged them: it put a vacancy (neutral, and +2) or a proton at each O, or a hydride beside each metal atom, relaxed, undid that and relaxed again, and kept any form that was over 0.04 eV lower with no O–O or metal–metal bond. A wider search can still find lower ones. A sputtered or ALD film isn't made so, and its structure may differ.", "known_errors": {"sites": "In six cells of different compositions, r²SCAN's search for the proton went on with more starts at every O and about 70% more hops, which lowered the lowest site in one, by 0.06 eV. An anneal by a learned potential, of 32 ps at up to 900 K, then led to a deeper site in two, by 0.12 and 0.18 eV (9 and 15% of the long-range barrier), or in all six, by up to 0.5, if changes that span the cell count. None of those cells was of lowered density. Some of a site's depth in a hybrid may be a gain of the film's that r²SCAN lacks. The remaining tests were of defects at single sites in such films. Forms in five compositions were relaxed again in cells eight times as large, in r²SCAN at the lower cutoff and with no new search. Some bare vacancies then gave their electrons to the band, and fell by 0.4 to 1.5 eV (30% of r²SCAN's gap or more), so the small cell can hold forms that a film wouldn't. They were all three neutral ones whose filled level lay within 0.3 eV of the conduction edge, three of 13 from there to 0.7, and seven of nine at +1 within 0.6, but none of 13 deeper forms. With electrons kept at the defect, 39 levels moved by 0.05 eV (root mean square; 4% of that gap), and 81 formation energies by 0.06, but 20 others, in which more than five atoms move over 0.5 Å, by 0.18 (15%). At the same structures, 16 r²SCAN levels differed in VASP by 0.04 eV, and 40 formation energies by 0.07 (root mean squares; 3 and 5% of the gap). From each method's conduction edge, 29 levels lay on average 0.57 eV higher in r²SCAN than in the RPA with G₀W₀'s edge, and 0.40 higher in HSE06 (19 and 14% of G₀W₀'s gap). DD-PBE0's and HISS's differed from the RPA's by 2 and 5% of it (root mean squares), though their gaps are 17% wider. Those tests were made before the hydroxyl was searched at −1. With about twice the starts its energy stayed within 0.05 eV at 17 of 24 sites, fell at six, by up to 0.3 eV (about 25% of r²SCAN's gap), and rose at one, by 0.4. A site then also starts from the whole cell's other minima, which lowered about one in eight, by a median of 0.3 eV and up to 1.2. Others may be missed by as much. In cells eight times as large, 20 forms with two electrons trapped beside one H were relaxed again too. Five of the nine whose filled level lay over r²SCAN's conduction edge or within 0.3 eV of it gave them to the band, but none of 11 deeper ones. With their electrons kept, their levels moved by 0.05 eV (root mean square; 3% of r²SCAN's gap). With the hydroxyl, 13 r²SCAN levels differed in VASP by 0.02 eV (2% of the gap), and 11 lay on average 0.57 eV over the RPA's, HSE06's 0.36 over, DD-PBE0's 0.04 under and HISS's 0.06 over (19, 12, 1 and 2% of G₀W₀'s gap). The correction for images puts its whole charge at the H, which by a model of two point charges lowers its level by about 0.02 eV.", "diffusion": "In six cells of different compositions, r²SCAN's search went on with more starts at every O and about 70% more hops, but within its limits on which minima it pairs. That moved the barrier by at most 0.04 eV (3%), and D at 300 °C by at most 0.4 of a decade. An anneal by a learned potential, of 32 ps at up to 900 K, then led to a deeper site in two, by 0.12 and 0.18 eV (9 and 15% of the barrier, and about a decade in D), or in all six, by up to 0.5, if changes that span the cell count. In 14 cells the lowest site and the two weightiest saddles were converged again in a cell eight times as large, in r²SCAN at the lower cutoff and with no new search. The heights of 27 saddles moved by 0.12 eV (root mean square; 9% of the mean barrier), and by up to 0.3, while 1 didn't converge. None of those cells was of lowered density. Some of a site's depth in a hybrid may be a gain of the film's that r²SCAN lacks. The remaining tests were of single hops in such films. At the full cutoff and with opposite finite differences, 12 hops' r²SCAN prefactors moved by 0.08 of a decade (root mean square; 20%), but the harmonic approximation itself wasn't tested. At the same structures, 31 r²SCAN barriers differed in VASP by 0.05 eV (root mean square; 6%). Against the RPA at the same structures, 36 barriers of defects with H were on average 12% lower in r²SCAN, and 7 to 8% in HSE06 and DD-PBE0, while HISS's scattered by 12%. For 24 of bare vacancies, the root mean square difference was 5% in HSE06 and DD-PBE0, 10% in r²SCAN and 14% in HISS."}, "lab_check": {"sites": "We found no measured thermodynamic level or formation energy of this defect in an amorphous film, so those and their trends with composition are unchecked. r²SCAN and HSE06 make H a shallow donor in crystalline ZnO, In₂O₃ and β-Ga₂O₃, as H or muonium is observed to be, while DD-PBE0 and HISS put its (+1/−1) level 0.3 eV under β-Ga₂O₃'s conduction edge. In dense amorphous InGaZnO₄ each method makes the lowest H⁺ stabler than the lowest H⁻ up to the conduction edge, in all eight cells, and in HSE06 no neutral atom was stable at any of 58 sites, as measured carriers and muons imply. A hydroxyl beside two trapped electrons, which was searched after that check, is stabler than the cell's lowest H⁺ at the edge in one of them in DD-PBE0 and HISS, and in none in r²SCAN or HSE06. With no bar set, H⁻'s filled level there (at the 50 or so sites where it stood out from the valence band) was on average 27% shallower in HSE06 than a measured state that grows with H but may be OH's, and 3 to 6% deeper in HISS and DD-PBE0. Five of hydrogen's harmonic wavenumbers in crystalline ZnO and In₂O₃ were 5.3% from measured ones in r²SCAN (root mean square, with the stretches' anharmonicity taken out), which just misses our bar of 5%. HSE06's gap of amorphous InGaZnO₄ is 21% under measured ones, and DD-PBE0's and HISS's are 8 to 9% over.", "diffusion": "For H⁺ in crystalline In₂O₃, HSE06's diffusivity at 450 °C was 6 times the measured one, within our bar of 30 times, but its activation energy was 44% (0.21 eV) too high, which misses our bar of 25%. In amorphous InGaZnO₄, HSE06's diffusivity (a geometric mean of eight cells) was off from four measured ones by a factor of 12 (from the logarithms' root mean square), within the bar of 30, being about 12 times too low at 100 °C and 19 times too high at 400. Its activation energy was 54% (0.44 eV) over the slope through those four, which misses the bar of 25%, and the other methods' were 46 to 68% over. The search was widened after the first comparison, in which HSE06 had a factor of 14 and 61%. The four are from one study, by way of a later paper's figure, of films rich in H whose ratio we took to be 1:1:1, and don't lie on one line: deuterium's slope up to 200 °C is 0.89 eV, and H's from 300 °C is 1.29. In crystalline ZnO, where we set no bar as measured slopes disagree, HSE06's diffusivity at 300 °C was about 85 times two measured ones, which traps may lower. Models of films' anneals and transistors' drift that were built on like calculations have missed their tests against measurements."}, "density_g/cm³": 5.92, "cells": 6, "the level (+1/−1) between a cell's lowest forms, with H⁻ alone at −1, from the conduction edge, in eV": {"cells": 6, "mean": {"r²SCAN": 1.09, "HSE06": 0.92, "DD-PBE0": 0.6, "HISS": 0.55, "HSE06, relaxed": 0.89}, "standard_deviation": {"r²SCAN": 0.17, "HSE06": 0.19, "DD-PBE0": 0.19, "HISS": 0.22, "HSE06, relaxed": 0.19}, "least": {"r²SCAN": 0.9, "HSE06": 0.69, "DD-PBE0": 0.37, "HISS": 0.29, "HSE06, relaxed": 0.66}, "most": {"r²SCAN": 1.38, "HSE06": 1.24, "DD-PBE0": 0.92, "HISS": 0.89, "HSE06, relaxed": 1.22}}, "the level (+1/−1) between a cell's lowest forms, with the lower of H⁻ and a hydroxyl beside two trapped electrons, from the conduction edge, in eV": {"cells": 6, "mean": {"r²SCAN": 0.96, "HSE06": 0.78, "DD-PBE0": 0.47, "HISS": 0.48, "HSE06, relaxed": 0.76}, "standard_deviation": {"r²SCAN": 0.22, "HSE06": 0.23, "DD-PBE0": 0.24, "HISS": 0.24, "HSE06, relaxed": 0.24}, "least": {"r²SCAN": 0.68, "HSE06": 0.49, "DD-PBE0": 0.17, "HISS": 0.2, "HSE06, relaxed": 0.46}, "most": {"r²SCAN": 1.37, "HSE06": 1.21, "DD-PBE0": 0.9, "HISS": 0.89, "HSE06, relaxed": 1.18}, "note": "In 5 of those cells it rests on a trap that is shallow in r²SCAN, and half or more of such forms ionised in a larger cell."}, "a cell's lowest formation energy at charge +1, with the Fermi level at the conduction edge, in eV": {"cells": 6, "mean": {"r²SCAN": -1.3, "HSE06": -1.13, "DD-PBE0": -0.82, "HISS": -0.87, "HSE06, relaxed": -1.11}, "standard_deviation": {"r²SCAN": 0.11, "HSE06": 0.11, "DD-PBE0": 0.11, "HISS": 0.14, "HSE06, relaxed": 0.11}, "least": {"r²SCAN": -1.43, "HSE06": -1.29, "DD-PBE0": -0.99, "HISS": -1.06, "HSE06, relaxed": -1.28}, "most": {"r²SCAN": -1.14, "HSE06": -1.0, "DD-PBE0": -0.69, "HISS": -0.66, "HSE06, relaxed": -0.98}}, "a cell's lowest formation energy at charge −1 as H⁻, with the Fermi level at the conduction edge, in eV": {"cells": 6, "mean": {"r²SCAN": 0.88, "HSE06": 0.7, "DD-PBE0": 0.37, "HISS": 0.22, "HSE06, relaxed": 0.68}, "standard_deviation": {"r²SCAN": 0.28, "HSE06": 0.31, "DD-PBE0": 0.31, "HISS": 0.35, "HSE06, relaxed": 0.32}, "least": {"r²SCAN": 0.51, "HSE06": 0.23, "DD-PBE0": -0.1, "HISS": -0.33, "HSE06, relaxed": 0.2}, "most": {"r²SCAN": 1.33, "HSE06": 1.18, "DD-PBE0": 0.85, "HISS": 0.72, "HSE06, relaxed": 1.16}}, "the long-range barrier at charge +1, in eV": {"cells": 6, "mean": {"r²SCAN": 1.16, "HSE06": 1.2, "DD-PBE0": 1.2, "HISS": 1.28, "HSE06, relaxed": 1.2}, "standard_deviation": {"r²SCAN": 0.11, "HSE06": 0.13, "DD-PBE0": 0.13, "HISS": 0.17, "HSE06, relaxed": 0.12}, "least": {"r²SCAN": 0.99, "HSE06": 1.0, "DD-PBE0": 1.01, "HISS": 0.98, "HSE06, relaxed": 1.02}, "most": {"r²SCAN": 1.3, "HSE06": 1.33, "DD-PBE0": 1.33, "HISS": 1.41, "HSE06, relaxed": 1.32}}, "D's activation energy from 100 to 400 °C, in eV": {"cells": 6, "mean": {"r²SCAN": 1.08, "HSE06": 1.13, "DD-PBE0": 1.13, "HISS": 1.17, "HSE06, relaxed": 1.13}, "standard_deviation": {"r²SCAN": 0.15, "HSE06": 0.16, "DD-PBE0": 0.16, "HISS": 0.19, "HSE06, relaxed": 0.15}, "least": {"r²SCAN": 0.86, "HSE06": 0.88, "DD-PBE0": 0.88, "HISS": 0.86, "HSE06, relaxed": 0.91}, "most": {"r²SCAN": 1.26, "HSE06": 1.27, "DD-PBE0": 1.27, "HISS": 1.34, "HSE06, relaxed": 1.26}}, "the formation energy at charge +1 at the top of the lowest way of hops across a cell, with the Fermi level at the conduction edge, in eV": {"cells": 6, "mean": {"r²SCAN": -0.13, "HSE06": 0.07, "DD-PBE0": 0.38, "HISS": 0.41, "HSE06, relaxed": 0.09}, "standard_deviation": {"r²SCAN": 0.08, "HSE06": 0.11, "DD-PBE0": 0.1, "HISS": 0.13, "HSE06, relaxed": 0.1}, "least": {"r²SCAN": -0.22, "HSE06": -0.05, "DD-PBE0": 0.26, "HISS": 0.23, "HSE06, relaxed": -0.02}, "most": {"r²SCAN": 0.0, "HSE06": 0.22, "DD-PBE0": 0.53, "HISS": 0.55, "HSE06, relaxed": 0.24}}, "log10 of D, in cm²/s, at 100 °C": {"cells": 6, "mean": {"r²SCAN": -16.1, "HSE06": -16.7, "DD-PBE0": -16.7, "HISS": -17.4, "HSE06, relaxed": -16.6}, "standard_deviation": {"r²SCAN": 1.3, "HSE06": 1.5, "DD-PBE0": 1.5, "HISS": 1.9, "HSE06, relaxed": 1.4}}, "log10 of D, in cm²/s, at 200 °C": {"cells": 6, "mean": {"r²SCAN": -13.0, "HSE06": -13.4, "DD-PBE0": -13.5, "HISS": -14.0, "HSE06, relaxed": -13.4}, "standard_deviation": {"r²SCAN": 1.0, "HSE06": 1.0, "DD-PBE0": 1.1, "HISS": 1.4, "HSE06, relaxed": 1.0}}, "log10 of D, in cm²/s, at 300 °C": {"cells": 6, "mean": {"r²SCAN": -11.0, "HSE06": -11.3, "DD-PBE0": -11.4, "HISS": -11.8, "HSE06, relaxed": -11.3}, "standard_deviation": {"r²SCAN": 0.8, "HSE06": 0.8, "DD-PBE0": 0.8, "HISS": 1.1, "HSE06, relaxed": 0.8}}, "log10 of D, in cm²/s, at 400 °C": {"cells": 6, "mean": {"r²SCAN": -9.6, "HSE06": -9.9, "DD-PBE0": -9.9, "HISS": -10.3, "HSE06, relaxed": -9.8}, "standard_deviation": {"r²SCAN": 0.7, "HSE06": 0.7, "DD-PBE0": 0.7, "HISS": 0.8, "HSE06, relaxed": 0.6}}, "log10 of D at the edge, in cm²/s, at 100 °C": {"cells": 6, "mean": {"r²SCAN": -16.1, "HSE06": -16.7, "DD-PBE0": -16.7, "HISS": -17.4, "HSE06, relaxed": -16.6}, "standard_deviation": {"r²SCAN": 1.3, "HSE06": 1.5, "DD-PBE0": 1.5, "HISS": 1.9, "HSE06, relaxed": 1.4}}, "log10 of D at the edge, in cm²/s, at 200 °C": {"cells": 6, "mean": {"r²SCAN": -13.0, "HSE06": -13.4, "DD-PBE0": -13.5, "HISS": -14.0, "HSE06, relaxed": -13.4}, "standard_deviation": {"r²SCAN": 1.0, "HSE06": 1.0, "DD-PBE0": 1.1, "HISS": 1.4, "HSE06, relaxed": 1.0}}, "log10 of D at the edge, in cm²/s, at 300 °C": {"cells": 6, "mean": {"r²SCAN": -11.0, "HSE06": -11.3, "DD-PBE0": -11.4, "HISS": -11.8, "HSE06, relaxed": -11.3}, "standard_deviation": {"r²SCAN": 0.8, "HSE06": 0.8, "DD-PBE0": 0.8, "HISS": 1.1, "HSE06, relaxed": 0.8}}, "log10 of D at the edge, in cm²/s, at 400 °C": {"cells": 6, "mean": {"r²SCAN": -9.6, "HSE06": -9.9, "DD-PBE0": -9.9, "HISS": -10.3, "HSE06, relaxed": -9.8}, "standard_deviation": {"r²SCAN": 0.7, "HSE06": 0.7, "DD-PBE0": 0.7, "HISS": 0.8, "HSE06, relaxed": 0.6}}, "r²SCAN's_energy_at_charge_+1,_over_its_cell's_mean,_by_the_metals_about_the_O_eV": {"InZn2": "-0.25, with a standard deviation of 0.20 over 16 sites", "In2Zn": "-0.22, with a standard deviation of 0.21 over 9 sites", "Zn4": "-0.03, with a standard deviation of 0.36 over 175 sites", "InZn3": "0.03, with a standard deviation of 0.32 over 167 sites", "In2Zn2": "0.08, with a standard deviation of 0.35 over 63 sites", "In3Zn": "0.09, with a standard deviation of 0.33 over 10 sites"}}